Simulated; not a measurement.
{"formula": "LiSrCuO2", "space_group": "P2/c", "property": "spin–orbit splittings at the band edges", "method": {"name": "r²SCAN with spin–orbit coupling", "program": "dft", "known_error": "In our tests on 11 semiconductors with no atom heavier than tellurium, r²SCAN's split-off energies were typically 5% under the measured ones (in Carrier and Wei, arXiv:cond-mat/0403409), while its gaps are usually too narrow, and its spin splittings have had only one test against measurement (Sakano et al., arXiv:1205.3005)."}, "notes": ["The bands, and so the gap, were made self-consistent with spin–orbit coupling, with no atom moved.", "The crystal has an inversion, which with time reversal keeps every level twofold, so no band's spins are split.", "Coordinates of k are in the reciprocal axes of the conventional cell.", "The remaining notes are on the crystal's structure and ground state.", "r²SCAN binds monovalent Cu in oxides too weakly against divalent Cu and the metal, by about 0.1 eV for each Cu atom in our test against measurement. So it makes Cu₂O unstable against CuO and Cu, though the real one is stable.", "r²SCAN puts Cu's and Ag's filled d levels too high, so such a compound's gap is typically 0.8 to 1.5 eV too narrow, and can close."], "structure": {"cell": {"a": 5.573, "b": 4.086, "c": 5.932, "beta": 99.74}, "sites": [["Li", "2e", 0, 0.4775, 0.25], ["Sr", "2f", 0.5, 0.7606, 0.25], ["Cu", "2a", 0, 0, 0], ["O", "4g", 0.2435, 0.2977, 0.0557]], "relaxed_in": "r²SCAN", "starting_structure": "a calculated one from the Alexandria database"}, "values": {"r²SCAN_gap_without_the_coupling_eV": 2.51, "r²SCAN_gap_with_the_coupling_eV": 2.5, "valence_top_at": "zone-boundary point k = (0.5, 0, 0)", "conduction_bottom_at": "near k = (0, 0.04, 0)", "valence_spin_splitting_meV": 0, "valence_spin_splitting_coefficient_α_eV_Å": 0, "conduction_spin_splitting_meV": 0, "conduction_spin_splitting_coefficient_α_eV_Å": 0}, "ground_state": {"method": "r²SCAN", "program": "dft", "energy_above_hull_meV_per_atom": 92, "magnetic_order": "none"}, "notes_on_the_results": {"notes": ["Without the coupling, neither edge is a threefold level that lies clear of the other bands, so no split-off energy is given."]}, "run_times": {"this_property": ["r²SCAN+SOC single point with band energies (10 atoms, 72 k-points, with a search for the band edges over many further k-points): 17 s on 16 vCPUs (Intel Xeon)."]}}